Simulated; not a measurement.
{"formula": "SrZr4(PO4)6", "space_group": "R-3", "property": "phonon spectrum", "method": {"name": "harmonic phonons by finite displacements in r²SCAN", "program": "The DFT code for the forces and phonopy 4.13 for the interpolation, with our own scripts for the force constants and sums", "known_error": "In our tests of r²SCAN on insulators without moments, the highest optical frequency at Γ, without any longitudinal shift, was typically 1.3% from the measured one (91 crystals) and the entropy at 298 K 1.2% (62), with nine in ten within about 6 and 4%, but one soft polar mode was 30% too low."}, "notes": ["The force constants are from frozen waves at 4 distinct wavevectors, on a superlattice that is at least 17 Å across.", "The LO–TO splitting is from Born charges and ε∞ found by perturbation theory with r²SCAN.", "The optical frequencies at Γ are without the shift of the longitudinal modes.", "The sums over the modes are given whether or not the crystal survives to each temperature, and leave out anharmonicity and thermal expansion.", "An instability between the calculated wavevectors could be missed, as could a weak one to a uniform strain.", "The Debye temperature is that of a Debye spectrum with the same mean frequency, and can lie far from the usual one, which rests on the sound waves.", "The dispersion's lines are in the reciprocal axes of the conventional cell, and run from Γ up to the wave that doubles the primitive cell. A point with * is interpolated, which is least sure for the lowest branches, and can make a real mode imaginary. At ζ = 0 the longitudinal modes have their shift for that direction. Only the lowest and the highest modes are listed, and … stands for the rest.", "Wavevectors q are in the reciprocal axes of the conventional cell.", "The remaining notes are on the crystal's structure and ground state.", "The gap in r²SCAN is typically 20 to 30% too narrow, by our tests."], "values": {"has_imaginary_modes": false, "highest_frequency_cm-1": 1232, "optical_frequencies_at_gamma_cm-1": [44, 44, 69, 69, 103, 103, 108, 118, 120, 120, 127, 127, 132, 151, 151, 152, 154, 159, 160, 164, 164, 186, 197, 197, 197, 197, 216, 226, 226, 230, 231, 250, 250, 267, 267, 274, 274, 275, 285, 286, 286, 292, 314, 314, 319, 323, 323, 368, 374, 374, 403, 403, 413, 418, 418, 419, 434, 434, 436, 438, 544, 544, 544, 544, 562, 567, 577, 577, 577, 585, 598, 598, 629, 632, 632, 644, 644, 659, 981, 981, 991, 991, 1017, 1020, 1020, 1022, 1022, 1022, 1036, 1036, 1038, 1039, 1039, 1048, 1059, 1059, 1060, 1060, 1079, 1180, 1212, 1214], "highest_longitudinal_frequency_at_gamma_cm-1": 1232, "frequencies_at_zone_boundary_cm-1": {"q = (0, 1/2, 1)": [22, 50, 55, 58, 70, 74, 78, 93, 95, 97, 105, 106, 109, 114, 117, 119, 130, 131, 159, 165, 168, 173, 176, 180, 190, 194, 197, 199, 208, 213, 222, 228, 228, 238, 250, 254, 263, 264, 270, 278, 280, 281, 290, 298, 302, 322, 322, 326, 339, 340, 343, 383, 386, 387, 397, 413, 413, 426, 428, 430, 432, 440, 442, 545, 545, 552, 553, 563, 563, 577, 583, 584, 586, 589, 592, 633, 636, 638, 643, 647, 656, 983, 988, 992, 993, 1013, 1018, 1020, 1022, 1026, 1029, 1034, 1036, 1038, 1038, 1052, 1054, 1059, 1059, 1064, 1068, 1168, 1196, 1209, 1221], "q = (1/2, 0, 1/2)": [28, 43, 65, 68, 74, 80, 82, 93, 95, 95, 101, 113, 118, 123, 130, 131, 142, 143, 158, 163, 166, 170, 177, 190, 191, 195, 198, 204, 206, 206, 215, 219, 230, 231, 232, 243, 246, 246, 259, 273, 281, 288, 293, 301, 303, 322, 325, 332, 338, 354, 359, 382, 385, 400, 403, 408, 414, 426, 428, 431, 433, 435, 439, 547, 548, 552, 553, 562, 564, 578, 579, 582, 585, 595, 595, 633, 633, 637, 639, 647, 656, 981, 987, 995, 998, 1016, 1018, 1019, 1021, 1021, 1023, 1037, 1038, 1039, 1041, 1052, 1054, 1057, 1060, 1067, 1071, 1172, 1198, 1210, 1215], "q = (0, 0, 3/2)": [29, 29, 68, 68, 94, 95, 95, 95, 98, 98, 108, 108, 120, 122, 122, 141, 142, 145, 145, 147, 164, 170, 170, 178, 195, 200, 200, 206, 212, 212, 217, 217, 225, 234, 243, 243, 243, 243, 254, 276, 276, 279, 292, 292, 303, 318, 318, 322, 322, 385, 385, 391, 391, 391, 407, 410, 424, 424, 428, 428, 428, 436, 447, 547, 547, 548, 548, 564, 566, 580, 582, 586, 586, 589, 589, 636, 636, 639, 639, 650, 652, 983, 983, 986, 986, 1014, 1021, 1021, 1022, 1022, 1031, 1037, 1037, 1039, 1039, 1057, 1057, 1059, 1061, 1062, 1062, 1168, 1181, 1220, 1230]}, "dispersion_cm-1": {"(ζ, 0, 0)": {"ζ = 0": [0, 0, 0, 44, 52, 69, 69, 103, 103, 108, 118, 120, 120, 127, 127, 132, 151, 152, 153, 154, "…", 1079, 1180, 1189, 1212, 1214], "ζ = 3/4*": [30, 38, 55, 69, 72, 82, 85, 96, 98, 103, 105, 111, 119, 124, 126, "…", 1069, 1162, 1193, 1216, 1223], "ζ = 3/2": [22, 50, 55, 58, 70, 73, 78, 93, 95, 97, 105, 106, 109, 114, 117, "…", 1068, 1168, 1196, 1209, 1221]}, "(ζ, ζ, 0)": {"ζ = 0": [0, 0, 0, 44, 52, 69, 69, 103, 103, 108, 118, 120, 120, 127, 127, 132, 151, 152, 153, 154, "…", 1079, 1180, 1189, 1212, 1214], "ζ = 1/3*": [40, 41, 52, 61, 68, 79, 81, 85, 94, 97, 104, 107, 113, 116, 126, "…", 1068, 1174, 1193, 1209, 1218], "ζ = 1/2": [22, 50, 55, 58, 70, 73, 78, 93, 95, 97, 105, 106, 109, 114, 117, "…", 1068, 1168, 1196, 1209, 1221]}, "(0, 0, ζ)": {"ζ = 0": [0, 0, 0, 44, 44, 69, 69, 103, 103, 108, 119, 120, 120, 127, 127, 132, 151, 151, 154, 154, 160, 161, 164, 164, "…", 1079, 1122, 1212, 1213, 1232], "ζ = 3/4*": [33, 33, 52, 52, 63, 72, 72, 101, 101, 102, 117, 122, 122, 133, 133, 134, 137, 137, 146, 154, 160, 168, 168, "…", 1071, 1140, 1203, 1216, 1232], "ζ = 3/2": [29, 29, 68, 68, 94, 95, 95, 95, 98, 98, 108, 108, 120, 122, 122, 141, 142, 145, 145, 147, 164, 170, 170, 178, "…", 1062, 1062, 1168, 1181, 1220, 1230]}}, "density_of_states": {"bin_width_cm-1": 100, "percent_of_modes": [9, 17, 16, 10, 8, 11, 6, 0, 0, 4, 15, 2, 2]}, "mean_frequency_cm-1": 484, "mean_frequency_by_element_cm-1": {"Sr": 98, "Zr": 234, "P": 654, "O": 500}, "debye_temperature_of_the_mean_frequency_K": 929, "widest_gap_cm-1": 322, "branch_groups": [{"branches": 45, "range_cm-1": [0, 307], "kinetic_energy_percent": {"O": 62, "Zr": 21}}, {"branches": 18, "range_cm-1": [314, 447], "kinetic_energy_percent": {"O": 86}}, {"branches": 4, "range_cm-1": [543, 555], "kinetic_energy_percent": {"O": 62, "P": 36}}, {"branches": 2, "range_cm-1": [561, 567], "kinetic_energy_percent": {"O": 65, "P": 32}}, {"branches": 6, "range_cm-1": [577, 598], "kinetic_energy_percent": {"O": 60, "P": 36}}, {"branches": 6, "range_cm-1": [629, 659], "kinetic_energy_percent": {"O": 67, "P": 30}}, {"branches": 4, "range_cm-1": [981, 1003], "kinetic_energy_percent": {"O": 63, "P": 37}}, {"branches": 16, "range_cm-1": [1013, 1079], "kinetic_energy_percent": {"O": 74, "P": 25}}, {"branches": 4, "range_cm-1": [1122, 1232], "kinetic_energy_percent": {"O": 66, "P": 34}}], "zero_point_energy_meV_per_atom": 90.1, "vibrational_free_energy_meV_per_atom": {"50 K": 90, "100 K": 88, "200 K": 79, "298 K": 64, "600 K": -14, "1000 K": -169}, "vibrational_entropy_J_per_K_mol_atoms": {"50 K": 1.6, "100 K": 5.0, "200 K": 11.9, "298 K": 17.7, "600 K": 31.1, "1000 K": 42.7}, "isochoric_heat_capacity_J_per_K_mol_atoms": {"50 K": 3.0, "100 K": 7.1, "200 K": 12.9, "298 K": 16.4, "600 K": 21.5, "1000 K": 23.5}, "isochoric_specific_heat_at_298_K_J_per_g_K": 0.561, "mean_on_site_force_constant_N_per_m": {"Sr": 81, "Zr": 402, "P": 1018, "O": 350}, "rms_displacement_along_one_axis_at_298_K_Å": {"Sr": 0.179, "Zr": 0.071, "P": 0.076, "O": 0.12}, "rms_displacement_along_one_axis_at_0_K_Å": {"Sr": 0.057, "Zr": 0.034, "P": 0.04, "O": 0.063}, "rms_displacement_by_axis_at_298_K_Å": {"Sr": {"c": 0.071, "perpendicular to c": 0.214}, "Zr": {"c": 0.065, "perpendicular to c": 0.073}, "P": {"c": 0.079, "perpendicular to c": 0.074}, "O": {"c": 0.123, "perpendicular to c": 0.118}}}, "structure": {"cell": {"a": 8.738, "c": 23.458}, "sites": [["Sr", "3a", 0, 0, 0], ["Zr", "6c", 0, 0, 0.1496], ["Zr", "6c", 0, 0, 0.3559], ["P", "18f", 0.0083, 0.2907, 0.7476], ["O", "18f", 0.0025, 0.1822, 0.0881], ["O", "18f", 0.0035, 0.8086, 0.1972], ["O", "18f", 0.0568, 0.2201, 0.4029], ["O", "18f", 0.0652, 0.2187, 0.6975]], "relaxed_in": "r²SCAN", "starting_structure": "a calculated one from the Materials Project"}, "ground_state": {"method": "r²SCAN", "program": "dft", "energy_above_hull_meV_per_atom": 0, "magnetic_order": "none"}, "notes_on_the_results": {"notes": ["The zone's boundary is listed only where a wave doubles the cell. The softest mode there has 62% of its kinetic energy on Sr and 29% on O, and moves the atoms mostly perpendicular to c. Sr moves furthest."]}, "run_times": {"this_property": ["r²SCAN single point (35 atoms, 32 k-points): 26 s on 4 vCPUs (AMD EPYC).", "r²SCAN single point, 163 runs: from 15 s (35 atoms, 32 k-points) to 68 s (70 atoms, 16 k-points) on 16 vCPUs (AMD EPYC), summing to 83 min.", "r²SCAN DFPT permittivity and Born charges with their ground state (35 atoms, 25 k-points, further k-points of its own for the field's response): 23 s on 16 vCPUs (AMD EPYC).", "phonopy, phonon spectrum and thermal properties from given force constants (35 atoms): 16 s on 4 vCPUs (AMD EPYC).", "phonopy, phonon density of states from given force constants (35 atoms): 7 s on 4 vCPUs (AMD EPYC).", "phonopy, phonon dispersion from given force constants (35 atoms): 2 s on 4 vCPUs (AMD EPYC).", "Together these used 22 vCPU-hours."]}}